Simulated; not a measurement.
{"formula": "Cs2LiY(BH4)6", "space_group": "Fm-3", "property": "effective masses", "method": {"name": "r²SCAN without spin–orbit coupling or phonons, as the bare bands' conductivity masses, averaged over each edge's carriers at 300 K", "program": "The DFT code and BoltzTraP2 26.3.1", "known_error": "In our tests against HSE06 with spin–orbit coupling, r²SCAN's mean masses were 8% off for the electrons of 12 semiconductors and 13% off for the holes of nine, which were mostly too light."}, "notes": ["The distance to the next band is the least at one k-point, among the states within 0.1 eV of the edge.", "Spin–orbit coupling splits a degenerate valence top, and in our tests on nine cubic crystals made the holes' density-of-states mass 1.8 times lighter.", "The remaining notes are on the crystal's structure and ground state.", "The gap in r²SCAN is typically 20 to 30% too narrow, by our tests."], "values": {"electron_mass_mₑ": 1.4, "electron_density_of_states_mass_mₑ": 4.8, "effective_density_of_conduction_states_at_300_K_per_cm3": 2.6e+20, "conduction_bottom_at": "Γ", "distance_to_the_next_conduction_band_eV": 0.0, "hole_mass_mₑ": 2.0, "hole_density_of_states_mass_mₑ": 4.5, "effective_density_of_valence_states_at_300_K_per_cm3": 2.4e+20, "valence_top_at": "Γ", "distance_to_the_next_valence_band_eV": 0.0}, "structure": {"cell": {"a": 11.099}, "sites": [["Cs", "8c", 0.25, 0.25, 0.25], ["Li", "4a", 0, 0, 0], ["Y", "4b", 0.5, 0.5, 0.5], ["B", "24e", 0.2507, 0, 0], ["H", "48h", 0, 0.0911, 0.1909], ["H", "48h", 0, 0.1851, 0.4092]], "relaxed_in": "r²SCAN", "starting_structure": "a calculated one from the Materials Cloud three-dimensional crystals database, as copied in the data set Massive Atomic Diversity"}, "ground_state": {"method": "r²SCAN", "program": "dft", "energy_above_hull_meV_per_atom": 0, "magnetic_order": "none"}, "notes_on_the_results": {"notes": ["Three bands meet at the conduction bottom.", "Three bands meet at the valence top."]}, "run_times": {"this_property": ["r²SCAN single point with band energies, 5 runs (34 atoms, 3×3×3 k-mesh): from 8 s (bands at 18 k-points) to 15 s (bands at 254 k-points) on 16 vCPUs (AMD EPYC), summing to 59 s.", "r²SCAN single point with band energies (34 atoms, 3×3×3 k-mesh, bands at 1 k-point): 6 s on 4 vCPUs (AMD EPYC).", "BoltzTraP2, band interpolation and Boltzmann transport (34 atoms, 9 bands, 352 irreducible k-points): 6 s on 4 vCPUs (Intel Xeon).", "Together these used 17 vCPU-minutes."]}}